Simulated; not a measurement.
{"formula": "Ba3Mg2P4", "space_group": "C2/m", "property": "Bader charges", "method": {"name": "r²SCAN+rVV10, with Bader's analysis of the density", "program": "our DFT code", "known_error": "In our tests on over 100 crystals, our DFT code's and VASP's mean charges of an element differed by 0.01 e in the median, and by about 0.3 e at most, in perchlorates, where our DFT code's match a calculation with all the electrons."}, "notes": ["Sites are numbered by element in the order of the structure's list, and are given only where an element's atoms differ by 0.05 e or more.", "A Bader charge is not an oxidation state: in a salt it's usually smaller, and in an alloy it also counts how the atoms share the space.", "Our own script averages the atoms' charges, and gives any maximum of the density on a bond between two like atoms of a non-metal or metalloid to those atoms.", "Electrons between the atoms, as in an electride, count as an atom's unless the density has a maximum there."], "caution": "The crystal's structure or ground state is in some doubt; see the notes after the results.", "values": {"mean_charges_e": {"Ba": 1.32, "Mg": 1.58, "P": -1.78}, "charges_of_unlike_sites_e": {"P1": -2.19, "P2": -1.37}, "mean_basin_volumes_Å3": {"Ba": 27.5, "Mg": 6.9, "P": 37.1}}, "structure": {"cell": {"a": 16.784, "b": 4.464, "c": 7.071, "beta": 112.52}, "sites": [["Ba", "2a", 0, 0, 0], ["Ba", "4i", 0.1402, 0, 0.562], ["Mg", "4i", 0.3243, 0, 0.0272], ["P", "4i", 0.2063, 0, 0.175], ["P", "4i", 0.4862, 0, 0.3309]], "relaxed_in": "r²SCAN+rVV10", "starting_structure": "a calculated one from the Open Quantum Materials Database"}, "ground_state": {"method": "r²SCAN+rVV10", "program": "our DFT code", "energy_above_hull_meV_per_atom": 7, "magnetic_order": "none"}, "notes_on_the_results": {"notes": ["The remaining notes are on the crystal's structure and ground state.", "The ground state's bands, in r²SCAN+rVV10, touch or overlap only slightly, and that functional can close a real gap."]}, "run_times": {"this_property": ["Our DFT code, r²SCAN+rVV10 single point with Bader charges (9 atoms, 384 k-points): 15 s on 16 vCPUs (AMD EPYC)."]}}